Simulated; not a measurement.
{"formula": "YZr2Ni9", "space_group": "P4/mmm", "property": "relaxed structure and formation energy", "method": {"name": "r²SCAN", "program": "dft", "known_error": "On alloys and other crystals with few anions or none in our tests, it missed measured formation enthalpies by 0.05 eV per atom and volumes by 1.5% on average. Its competing phases and elements may have used any of our builds. Put on one zero, their energies agreed within 0.13 meV per atom in nine of ten, but about one magnetic run in fifty ended in another state."}, "notes": ["A learned potential took the relaxation's first steps, and DFT finished it. No distortion of lower symmetry was looked for, except any that an order of spins or orbitals brings, so the crystal may be unstable against one.", "The hull is built from a list of measured and predicted phases of these elements, in the same method. Most of those were relaxed by a learned potential and then loosely by DFT, which in a few left the potential's cell as it was.", "In our tests the cohesive energies of 22 transition metals missed by 0.4 eV per atom on average, and a compound carries its elements' errors in proportion.", "The states at the Fermi level are averaged over about 0.1 eV.", "A label such as Ni1 counts that element's sites, in the structure's order.", "The formation energy is relative to hcp Y (ferromagnetic in r²SCAN, unlike the real metal; the moments lower that metal by about 40 meV per Y atom), ω-Zr (lower in r²SCAN than its usual form) and ferromagnetic fcc Ni."], "caution": "Some of these results are doubtful; see the notes after them.", "structure": {"cell": {"a": 3.746, "c": 11.261}, "sites": [["Y", "1a", 0, 0, 0], ["Zr", "2g", 0, 0, 0.3352], ["Ni", "1c", 0.5, 0.5, 0], ["Ni", "2e", 0, 0.5, 0.5], ["Ni", "2h", 0.5, 0.5, 0.338], ["Ni", "4i", 0, 0.5, 0.1759]], "relaxed_in": "r²SCAN", "before_relaxation": {"source": "a guess, made by putting other elements into a known structure and scaling its cell", "space_group": "P4/mmm", "cell": {"a": 3.764, "c": 11.309}, "sites": [["Y", "1a", 0, 0, 0], ["Zr", "2g", 0, 0, 0.3334], ["Ni", "1c", 0.5, 0.5, 0], ["Ni", "2e", 0, 0.5, 0.5], ["Ni", "2h", 0.5, 0.5, 0.3372], ["Ni", "4i", 0, 0.5, 0.1745]]}}, "values": {"formation_energy_eV_per_atom": -0.336, "energy_above_hull_meV_per_atom": 75, "cohesive_energy_eV_per_atom": 5.12, "band_gap_eV": 0.0, "states_at_fermi_level_per_eV_per_atom": 0.25, "unenhanced_sommerfeld_coefficient_mJ_per_K2_per_mol_of_atoms": 0.59, "density_g_per_cm3": 8.4, "volume_Å3_per_atom": 13.17, "magnetic_order": "none", "dimensions_of_bonding": 3, "is_polar": false, "nearest_neighbours_Å": {"Zr–Ni": 2.59, "Ni–Ni": 2.61, "Y–Ni": 2.65}, "neighbours": {"Y": "12 Ni (4 at 2.65 and 8 at 2.73 Å) [cuboctahedron]", "Zr": "12 Ni (4 at 2.59, 4 at 2.64 and 4 at 2.65 Å) [cuboctahedron]", "Ni1": "4 Y at 2.65 Å and 8 Ni at 2.73 Å [cuboctahedron]", "Ni2": "8 Ni (4 at 2.61 and 4 at 2.65 Å) and 4 Zr at 2.64 Å [cuboctahedron]", "Ni3": "8 Ni (4 at 2.61 and 4 at 2.62 Å) and 4 Zr at 2.65 Å [cuboctahedron]", "Ni4": "2 Zr at 2.59 Å, 8 Ni (2 at 2.62, 4 at 2.65 and 2 at 2.73 Å) and 2 Y at 2.73 Å [cuboctahedron]"}, "shortest_distances_of_other_pairs_Å": {"Zr–Zr": 3.71, "Y–Y": 3.75, "Y–Zr": 3.78}, "lowest_mixture_of_other_formulas": [{"formula": "ZrNi3", "space_group": "P6_3/mmc", "share_of_atoms": 0.667, "formation_energy_eV_per_atom": -0.441, "structure_is_from": "the Materials Project"}, {"formula": "YNi3", "space_group": "R-3m", "share_of_atoms": 0.333, "formation_energy_eV_per_atom": -0.349, "structure_is_from": "the Materials Project"}], "energy_above_that_mixture_meV_per_atom": 75}, "notes_on_the_results": {"notes": ["Another structure of this formula, one from Alexandria in space group R-3m, lies 51 meV per atom below the crystal. That structure has a formation energy of −0.387 eV per atom and 13.4 Å³ per atom, and is listed with 12 atoms in its primitive cell. On its own mesh of k-points, that structure's gap is zero in r²SCAN.", "No lower state came from starting with parallel spins."]}, "run_times": {"relaxation_and_ground_state": ["The learned potential PET-OMat, first guess at the structure, which DFT may not use (12 atoms): 6 s on 4 vCPUs (AMD EPYC).", "r²SCAN single point, 5 runs (12 atoms): from 9 s (196 k-points, light settings) to 22 s (588 k-points) on 4 vCPUs (Intel Xeon), summing to 85 s.", "r²SCAN relaxation (12 atoms, 256 k-points, 6 steps): 11 s on 16 vCPUs (Intel Xeon).", "r²SCAN single point with band energies (12 atoms, 288 k-points, bands at 149 k-points): 14 s on 16 vCPUs (Intel Xeon).", "Together these used 13 vCPU-minutes."]}}